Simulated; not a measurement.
{"formula": "Ag3Ru(NH3)6(CN)6·2H2O", "space_group": "P-1", "property": "effective masses", "method": {"name": "r²SCAN+rVV10 without spin–orbit coupling or phonons, as the bare bands' conductivity masses, averaged over each edge's carriers at 300 K", "program": "The DFT code and BoltzTraP2 26.3.1"}, "notes": ["A carrier's mass is the harmonic mean over directions.", "The distance to the next band is the least at one k-point, among the states within 0.1 eV of the edge.", "A density-of-states mass is that of one band with both spins which would hold as many carriers.", "The moments are held in their order, which a real crystal may have lost at 300 K. Another order, even of nearly the same energy, can halve or double a heavy mass.", "Values are capped at 50 mₑ. A heavier mass is only rough, and the interpolation's noise can make it far too light.", "Coordinates of k are in the reciprocal axes of the conventional cell.", "The remaining notes are on the crystal's structure and ground state.", "Without a U, the gap in r²SCAN+rVV10 of a compound with moments on an open d shell can be several times too narrow.", "r²SCAN+rVV10 can choose the wrong magnetic order, or give one to a crystal that really has none."], "caution": "Some of these results are doubtful; see the notes after them.", "values": {"electron_mass_mₑ": "over 50", "electron_masses_by_direction_mₑ": {"at 9° from b": "over 50", "at 10° from the normal to the bc plane": "over 50", "normal to the ab plane": "over 50"}, "electron_density_of_states_mass_mₑ": 11, "effective_density_of_conduction_states_at_300_K_per_cm3": 9.5e+20, "conduction_bottom_at": "zone-boundary point k = (0, 0.5, 0.5)", "distance_to_the_next_conduction_band_of_its_spin_eV": 2.19, "distance_to_the_conduction_bottom_of_the_other_spin_eV": 2.23, "hole_mass_mₑ": "over 50", "hole_masses_by_direction_mₑ": {"at 17° from [1−11]": "over 50", "at 9° from a": "over 50", "at 8° from [011]": "over 50"}, "hole_density_of_states_mass_mₑ": 16, "effective_density_of_valence_states_at_300_K_per_cm3": 1.6e+21, "valence_top_at": "Γ", "distance_to_the_next_valence_band_of_its_spin_eV": 0.01, "distance_to_the_valence_top_of_the_other_spin_eV": 0.08}, "structure": {"cell": {"a": 6.967, "b": 7.892, "c": 8.874, "alpha": 88.73, "beta": 89.77, "gamma": 74.03}, "sites": [["Ag", "1a", 0, 0, 0], ["Ag", "2i", 0.439, 0.7999, 0.9683], ["Ru", "1g", 0, 0.5, 0.5], ["C", "2i", 0.0908, 0.2119, 0.0647], ["C", "2i", 0.3829, 0.9396, 0.7681], ["C", "2i", 0.4678, 0.6614, 0.1688], ["O", "2i", 0.1781, 0.9691, 0.3755], ["N", "2i", 0.0226, 0.3595, 0.7081], ["N", "2i", 0.1526, 0.3258, 0.1057], ["N", "2i", 0.1397, 0.6798, 0.5917], ["N", "2i", 0.2819, 0.3427, 0.4354], ["N", "2i", 0.3501, 0.0155, 0.653], ["N", "2i", 0.4883, 0.5852, 0.284], ["H", "2i", 0.051, 0.5588, 0.2091], ["H", "2i", 0.0463, 0.7719, 0.6572], ["H", "2i", 0.0357, 0.7455, 0.2957], ["H", "2i", 0.1665, 0.3107, 0.7438], ["H", "2i", 0.1866, 0.7513, 0.509], ["H", "2i", 0.2688, 0.2884, 0.3336], ["H", "2i", 0.237, 0.995, 0.4695], ["H", "2i", 0.2611, 0.616, 0.6554], ["H", "2i", 0.2906, 0.9367, 0.3077], ["H", "2i", 0.3431, 0.2418, 0.5095], ["H", "2i", 0.3801, 0.416, 0.4167]], "relaxed_in": "r²SCAN+rVV10", "starting_structure": "a calculated one from the Materials Cloud three-dimensional crystals database, as copied in the data set Massive Atomic Diversity"}, "ground_state": {"method": "r²SCAN+rVV10", "program": "dft", "energy_above_hull_meV_per_atom": 163, "magnetic_order": "ferromagnetic", "kind_of_order_is_decided_in_this_method": false}, "notes_on_the_results": {"notes": ["Electrons, whose edge lies at the zone-boundary point k = (0, 0.5, 0.5): 54 mₑ at 9° from b, 78 at 10° from the normal to the bc plane and 2800 normal to the ab plane, with a harmonic mean of 95. Their density-of-states mass, that of one band with both spins which would hold as many carriers as all their valleys do, is 11.2 mₑ. At the edge's own wavevector, the next band of its spin lies 2.50 eV higher. Among the states within 0.1 eV of the edge, that vertical distance falls to about 2.19 eV. The other spin's edge lies about 2.23 eV higher.", "The valence band comes within 0.02 eV of its top at the zone-boundary point k = (0, 0.5, 0.5) too.", "Holes, whose edge lies at Γ: 74 mₑ at 17° from [1−11], 120 at 9° from a and 490 at 8° from [011], with a harmonic mean of 120. Their band comes within 0.02 eV of that edge at the zone-boundary point k = (0, 0.5, 0.5), where the gap counts as direct. Their density-of-states mass, that of one band with both spins which would hold as many carriers as all their valleys do, is 16.1 mₑ. At the edge's own wavevector, the next band of its spin lies 0.04 eV lower. Among the states within 0.1 eV of the edge, that vertical distance falls to about 0.01 eV. The other spin's edge lies about 0.08 eV lower.", "HSE06 puts the conduction bottom at zone-boundary point k = (0, 0.5, 0), so the electrons' masses may differ from these.", "HSE06 puts the valence top at zone-boundary point k = (0, 0.5, 0), so the holes' masses may differ from these.", "The gap of these bands, 0.99 eV, is well under HSE06's, 2.37, so their edges may be other states than the real ones, or have other shapes.", "The remaining notes are on the crystal's structure and ground state.", "The crystal's relaxation moved far from the starting structure.", "The magnetic order is undecided, since the lowest states are too close to rank with confidence.", "The ground state leaves out spin–orbit coupling, which is strong on Ru, and can change or remove the moments, and with them the order and any gap."], "on_the_method": {"known_error": "We have no test on magnets or on crystals of molecules or on bands as narrow as its electrons' and holes', whose masses depend strongly on the functional, and whose real carriers often hop as small polarons."}}, "run_times": {"this_property": ["r²SCAN+rVV10 single point with band energies, 4 runs (46 atoms, 120 k-points, spin-polarised): from 45 s (bands at 61 k-points) to 92 s (bands at 320 k-points) on 16 vCPUs (AMD EPYC), summing to 4.8 min.", "BoltzTraP2, band interpolation and Boltzmann transport (46 atoms, 6 bands, 189 irreducible k-points): 4 s on 4 vCPUs (AMD EPYC).", "Together these used 78 vCPU-minutes."]}}